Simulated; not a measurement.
{"material": "amorphous Ga₀.₇Zr₀.₃O₁.₆₅ on SiGe", "family": "amorphous insulators on silicon, germanium and other cubic channels", "design": {"channel": "SiGe", "host": "Ga", "guest": "Zr", "share": 0.3, "nitrogen": 0}, "what": "one cell of amorphous Ga₀.₇Zr₀.₃O₁.₆₅", "formula": "Ga30Zr13O71", "method": "Quenched from the melt with the learned potential PET-MAD, which also gave the vibrations, and relaxed with its cell in r²SCAN (our DFT code). The gap with vibrations is from one snapshot, so its difference from the gap at rest is noisy. A gap is at Γ. It passes over one filled level for every 20 anions, and up to as many empty ones that are spread over fewer than ten atoms. The optical permittivity is from r²SCAN in VASP.", "check_against_measurements": {"summary": "This method failed its check, against internal photoemission from one group on 12 channels and photoemission from seven groups on silicon. Between channels, a change in the insulator's conduction edge over the channel's valence edge was 0.68 eV off (root mean square), where 0.5 was allowed and predicting no change gives 0.70. A change of insulator was 0.69 eV off for electrons, against 0.64, and 0.87 for holes, against 0.92. Without silica, both were about twice as far off as predicting no change. Against internal photoemission, the conduction edges of insulators other than silica lay 0.5 eV too low on silicon, on average, and 0.5 eV too high on germanium. Barriers for holes were 0.7 eV too high on average, and Al₂O₃'s and HfO₂'s on silicon 0.9 to 2.3 eV too high. Nine of the alloy channels weren't compared, SiGe among them. The channel's gap, which the barrier for electrons subtracts, is unchecked, as are the density, the permittivity and the bonds.", "properties": {}}, "caveats": ["By our own rule, a cell is partly crystallised if its cations' strongest Bragg peak is over half a perfect crystal's. Glassy ones have 0.15 to 0.4 of it, and some lie between.", "The hybrid's gaps of these glasses can miss those of real films by about 2 eV either way. Silica's is 9.9 eV against a measured 8.9 (Afanas'ev and Stesmans, 2000)."], "quench_ps": 13.8, "partly_crystallised": false, "density_g_cm3": 4.81, "optical_permittivity_zz": 3.569, "gap_ev": {"r2scan": 3.469, "hse06": 4.586, "dielectric_dependent_pbe0": 5.627, "dielectric_dependent_pbe0_with_vibrations": 5.392}, "cations": {"Ga": {"anions_around": 4.333, "median_bond_angstrom": 1.873}, "Zr": {"anions_around": 6.231, "median_bond_angstrom": 2.151}}, "largest_force_left_ev_angstrom": 0.044, "structure_from_learned_potential": {"lattice_angstrom": [[11.535, 0.0, 0.0], [0.0, 11.535, 0.0], [0.0, 0.0, 11.535]], "sites_fractional": [["O", 0.1097, 0.756, 0.1591], ["O", 0.5827, 0.9765, 0.0288], ["O", 0.9907, 0.7474, 0.4855], ["O", 0.6392, 0.3789, 0.628], ["Ga", 0.2887, 0.3117, 0.7046], ["Ga", 0.1485, 0.5257, 0.5757], ["Ga", 0.6101, 0.0991, 0.121], ["Ga", 0.312, 0.6495, 0.4463], ["O", 0.6947, 0.8386, 0.7257], ["O", 0.9024, 0.711, 0.268], ["O", 0.377, 0.3541, 0.3989], ["Ga", 0.6863, 0.2143, 0.8792], ["O", 0.2861, 0.0851, 0.4515], ["O", 0.2465, 0.8892, 0.8545], ["O", 0.1108, 0.3135, 0.3985], ["Zr", 0.3028, 0.419, 0.0068], ["Ga", 0.0047, 0.6167, 0.8049], ["O", 0.7964, 0.6526, 0.06], ["O", 0.2251, 0.6735, 0.5906], ["Ga", 0.2504, 0.7752, 0.7263], ["O", 0.9644, 0.158, 0.3432], ["Ga", 0.5172, 0.8307, 0.6992], ["O", 0.1762, 0.0028, 0.2046], ["Ga", 0.7293, 0.6786, 0.7188], ["O", 0.9808, 0.4627, 0.8397], ["O", 0.203, 0.531, 0.4251], ["Ga", 0.6869, 0.6006, 0.1598], ["O", 0.7894, 0.4933, 0.2341], ["O", 0.4035, 0.7284, 0.7557], ["O", 0.2361, 0.2123, 0.2386], ["O", 0.1312, 0.7099, 0.815], ["O", 0.0004, 0.6366, 0.9926], ["O", 0.9116, 0.3938, 0.0354], ["Ga", 0.002, 0.3522, 0.7268], ["O", 0.084, 0.1142, 0.5531], ["O", 0.2517, 0.7806, 0.3822], ["O", 0.1315, 0.3477, 0.017], ["O", 0.2803, 0.1483, 0.7154], ["O", 0.9672, 0.1372, 0.0907], ["Ga", 0.1756, 0.4249, 0.3027], ["Zr", 0.9211, 0.7784, 0.1002], ["Ga", 0.8803, 0.0875, 0.2289], ["O", 0.6691, 0.2256, 0.0409], ["Zr", 0.1836, 0.7414, 0.9962], ["O", 0.4118, 0.3979, 0.6547], ["O", 0.9948, 0.9716, 0.7441], ["O", 0.925, 0.2882, 0.599], ["O", 0.7453, 0.0736, 0.8557], ["Ga", 0.136, 0.8169, 0.5015], ["O", 0.4959, 0.955, 0.7898], ["Zr", 0.6256, 0.6817, 0.4321], ["Ga", 0.9094, 0.8558, 0.3817], ["Zr", 0.5545, 0.4075, 0.7785], ["O", 0.9426, 0.494, 0.4291], ["O", 0.6432, 0.503, 0.4313], ["O", 0.5813, 0.3579, 0.2425], ["O", 0.7285, 0.3752, 0.8559], ["Ga", 0.9294, 0.5561, 0.2819], ["Ga", 0.5913, 0.3585, 0.0842], ["O", 0.9095, 0.9279, 0.2286], ["Zr", 0.4991, 0.4158, 0.4967], ["Ga", 0.0588, 0.4909, 0.0501], ["O", 0.7967, 0.3001, 0.4144], ["Ga", 0.9118, 0.6151, 0.5291], ["O", 0.7208, 0.1036, 0.2426], ["O", 0.2143, 0.8955, 0.619], ["O", 0.8213, 0.8762, 0.9995], ["Zr", 0.9353, 0.0902, 0.6372], ["O", 0.1556, 0.3896, 0.6625], ["O", 0.291, 0.4316, 0.1918], ["O", 0.14, 0.0998, 0.9344], ["Ga", 0.2879, 0.1497, 0.8838], ["Ga", 0.7181, 0.2605, 0.5546], ["O", 0.2108, 0.567, 0.0049], ["O", 0.5396, 0.2496, 0.8298], ["Ga", 0.2303, 0.0562, 0.5939], ["O", 0.3726, 0.0723, 0.9852], ["O", 0.9759, 0.2255, 0.8203], ["O", 0.5852, 0.2558, 0.4533], ["O", 0.4372, 0.3208, 0.0686], ["Ga", 0.9988, 0.259, 0.9774], ["Ga", 0.9562, 0.3093, 0.4365], ["Zr", 0.8154, 0.5053, 0.9438], ["Ga", 0.4933, 0.6487, 0.874], ["Ga", 0.0923, 0.0362, 0.0772], ["Ga", 0.5986, 0.1302, 0.3555], ["O", 0.7538, 0.118, 0.6126], ["O", 0.6463, 0.4982, 0.0372], ["O", 0.7624, 0.6441, 0.5684], ["Zr", 0.7068, 0.9372, 0.5455], ["Ga", 0.7067, 0.3981, 0.3298], ["O", 0.7489, 0.8192, 0.4185], ["O", 0.2959, 0.3082, 0.8647], ["Ga", 0.099, 0.96, 0.8546], ["O", 0.0097, 0.5667, 0.6441], ["O", 0.0572, 0.4941, 0.2124], ["O", 0.594, 0.0135, 0.454], ["O", 0.4961, 0.1309, 0.2314], ["O", 0.3403, 0.7871, 0.038], ["Ga", 0.1637, 0.8558, 0.2666], ["Zr", 0.6948, 0.9169, 0.9009], ["O", 0.5601, 0.804, 0.5509], ["O", 0.5628, 0.7776, 0.9301], ["O", 0.4554, 0.5984, 0.47], ["Zr", 0.1468, 0.1237, 0.358], ["O", 0.0576, 0.8929, 0.9984], ["O", 0.8458, 0.6439, 0.8177], ["Zr", 0.4236, 0.9146, 0.9485], ["Zr", 0.3894, 0.281, 0.2422], ["O", 0.4328, 0.5051, 0.9], ["O", 0.6043, 0.6792, 0.2631], ["O", 0.0802, 0.9239, 0.39], ["O", 0.8811, 0.9658, 0.5168], ["O", 0.61, 0.5895, 0.7741]]}, "structure_after_r2scan": {"lattice_angstrom": [[11.591, -0.171, 0.098], [-0.171, 11.281, -0.215], [0.098, -0.215, 11.66]], "sites_fractional": [["O", 0.1368, 0.7646, 0.1539], ["O", 0.5843, 0.9821, 0.0128], ["O", 0.9885, 0.7447, 0.4915], ["O", 0.6339, 0.3769, 0.6303], ["Ga", 0.2851, 0.3152, 0.7106], ["Ga", 0.1455, 0.5142, 0.5644], ["Ga", 0.6088, 0.1021, 0.1162], ["Ga", 0.3132, 0.6469, 0.4439], ["O", 0.711, 0.8475, 0.7234], ["O", 0.9241, 0.7115, 0.267], ["O", 0.3809, 0.3524, 0.3982], ["Ga", 0.688, 0.2199, 0.876], ["O", 0.2777, 0.0888, 0.4531], ["O", 0.2436, 0.8957, 0.8535], ["O", 0.1033, 0.3185, 0.418], ["Zr", 0.3063, 0.4208, 0.0126], ["Ga", 0.0014, 0.6177, 0.7924], ["O", 0.798, 0.659, 0.0666], ["O", 0.2198, 0.6707, 0.5856], ["Ga", 0.2494, 0.7772, 0.7214], ["O", 0.9591, 0.1591, 0.3445], ["Ga", 0.528, 0.8238, 0.7105], ["O", 0.1738, 0.014, 0.2121], ["Ga", 0.7281, 0.6791, 0.7248], ["O", 0.982, 0.4667, 0.8403], ["O", 0.2042, 0.5253, 0.4175], ["Ga", 0.691, 0.6001, 0.1664], ["O", 0.7904, 0.4932, 0.2371], ["O", 0.3972, 0.726, 0.7468], ["O", 0.2221, 0.2351, 0.2527], ["O", 0.1281, 0.7112, 0.8132], ["O", 0.0044, 0.6383, 0.0033], ["O", 0.914, 0.3906, 0.0302], ["Ga", 0.0015, 0.3536, 0.7255], ["O", 0.0783, 0.1153, 0.5627], ["O", 0.2543, 0.7804, 0.3838], ["O", 0.1337, 0.3431, 0.0188], ["O", 0.2756, 0.1483, 0.7178], ["O", 0.9661, 0.1356, 0.0925], ["Ga", 0.1748, 0.4072, 0.2975], ["Zr", 0.9265, 0.7838, 0.1026], ["Ga", 0.8763, 0.0879, 0.2273], ["O", 0.6708, 0.2285, 0.0372], ["Zr", 0.1878, 0.7396, 0.9894], ["O", 0.4108, 0.4003, 0.661], ["O", 0.9872, 0.968, 0.7519], ["O", 0.9182, 0.2879, 0.6026], ["O", 0.7604, 0.0833, 0.8518], ["Ga", 0.1355, 0.8103, 0.5013], ["O", 0.4823, 0.9671, 0.7695], ["Zr", 0.6272, 0.677, 0.4376], ["Ga", 0.915, 0.8539, 0.3856], ["Zr", 0.5527, 0.4116, 0.7824], ["O", 0.935, 0.4902, 0.426], ["O", 0.6421, 0.4969, 0.4348], ["O", 0.5809, 0.3553, 0.2415], ["O", 0.7309, 0.3829, 0.8527], ["Ga", 0.9353, 0.5526, 0.282], ["Ga", 0.5904, 0.3594, 0.0839], ["O", 0.9099, 0.9282, 0.2331], ["Zr", 0.4969, 0.4135, 0.5033], ["Ga", 0.0603, 0.4883, 0.0517], ["O", 0.788, 0.2947, 0.4168], ["Ga", 0.9069, 0.6109, 0.5321], ["O", 0.7175, 0.1055, 0.2346], ["O", 0.2067, 0.896, 0.6208], ["O", 0.8271, 0.8833, 0.0052], ["Zr", 0.9303, 0.0915, 0.6506], ["O", 0.1562, 0.3905, 0.6656], ["O", 0.2986, 0.4372, 0.1928], ["O", 0.1353, 0.1041, 0.9391], ["Ga", 0.2846, 0.1498, 0.883], ["Ga", 0.7071, 0.2544, 0.5543], ["O", 0.2094, 0.5651, 0.0025], ["O", 0.5419, 0.2494, 0.8324], ["Ga", 0.2234, 0.0569, 0.5949], ["O", 0.3661, 0.0758, 0.9851], ["O", 0.9806, 0.2225, 0.8149], ["O", 0.5759, 0.2467, 0.4551], ["O", 0.4376, 0.3175, 0.0692], ["Ga", 0.0031, 0.2506, 0.9738], ["Ga", 0.9459, 0.3098, 0.4422], ["Zr", 0.8215, 0.5079, 0.9476], ["Ga", 0.4686, 0.6611, 0.8799], ["Ga", 0.0945, 0.0398, 0.0835], ["Ga", 0.5935, 0.1225, 0.3501], ["O", 0.747, 0.116, 0.6168], ["O", 0.6505, 0.4995, 0.0399], ["O", 0.7601, 0.6377, 0.5755], ["Zr", 0.7078, 0.9377, 0.5446], ["Ga", 0.7066, 0.3931, 0.3298], ["O", 0.757, 0.8085, 0.4215], ["O", 0.2992, 0.3106, 0.8672], ["Ga", 0.0936, 0.958, 0.8567], ["O", 0.0066, 0.5557, 0.6378], ["O", 0.0592, 0.4821, 0.213], ["O", 0.6044, 0.0015, 0.4394], ["O", 0.4918, 0.1258, 0.2275], ["O", 0.3633, 0.7584, 0.9849], ["Ga", 0.1738, 0.862, 0.2722], ["Zr", 0.7133, 0.9231, 0.8987], ["O", 0.5685, 0.8012, 0.5596], ["O", 0.5679, 0.7951, 0.8868], ["O", 0.4537, 0.5965, 0.4735], ["Zr", 0.1377, 0.1294, 0.3702], ["O", 0.0605, 0.8916, 0.0012], ["O", 0.8461, 0.6469, 0.8205], ["Zr", 0.427, 0.926, 0.924], ["Zr", 0.3905, 0.2827, 0.2409], ["O", 0.434, 0.5064, 0.9083], ["O", 0.6041, 0.6749, 0.2702], ["O", 0.0816, 0.9213, 0.3934], ["O", 0.8827, 0.9676, 0.5212], ["O", 0.6002, 0.5953, 0.7744]]}, "run_times": ["r²SCAN and HSE06 on the channel's crystal in our DFT code (8 atoms): 40 s on 16 vCPUs (AMD EPYC).", "melt, quench and vibrations of the glass with PET-MAD, 6 runs (114 atoms): 2,698 to 2,878 s each on 4 vCPUs (AMD EPYC).", "r²SCAN relaxation of the glass in our DFT code, 6 runs (114 atoms): 90 to 799 s each on 16 vCPUs (AMD EPYC, Intel Xeon).", "levels of the glass in our DFT code, once with HSE06 and twice with dielectric-dependent PBE0, 6 runs (114 atoms): 331 to 737 s each on 16 vCPUs (AMD EPYC, Intel Xeon).", "melt and quench of the insulator on the channel with PET-MAD, 10 runs (234 atoms): 567 to 1,895 s each on 16 vCPUs (AMD EPYC, Intel Xeon).", "r²SCAN relaxation of the stack in our DFT code, 10 runs (234 atoms): 192 to 369 s each on 16 vCPUs (AMD EPYC, Intel Xeon)."]}